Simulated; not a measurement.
{"formula": "Sr2LaNpO6", "space_group": "P2_1/c", "property": "band gap", "method": {"name": "HSE06, without phonons or spin–orbit coupling", "program": "dft", "known_error": "We have no test on such magnets, and in our tests on four magnetic dioxides of actinides HSE06 missed the measured gap by 0.3 eV on average."}, "notes": ["Whether the gap is direct is judged in the zone of the magnetic cell, which is twice as large as the crystal's primitive cell and folds its bands.", "Spin–orbit coupling, which is left out, splits a partly filled f shell, and may change this gap markedly.", "The remaining notes are on the crystal's structure and ground state.", "A partly filled 5f shell has several states in r²SCAN, and a calculation can end in one that is up to 0.1 eV per atom above the lowest, with another gap and another ranking of the magnetic orders.", "The ground state's moments on neptunium are the spins alone, without the orbital moments that spin–orbit coupling brings. The real moments on neptunium, and their order, may be quite different, or they may vanish.", "r²SCAN puts the filled 5f levels of neptunium too high and the empty ones too low, so the real gap may be much wider than r²SCAN's, as it was by 1.5 to 2 eV in our tests of three dioxides.", "r²SCAN can choose the wrong magnetic order, or give one to a crystal that really has none."], "caution": "The crystal's structure or ground state is in some doubt; see the notes after the results.", "values": {"band_gap_eV": 3.22, "gap_type": "indirect, but nearly direct", "least_direct_gap_eV": 3.24, "band_gap_with_spin_orbit_eV": null}, "structure": {"cell": {"a": 6.038, "b": 6.221, "c": 10.522, "beta": 124.76}, "sites": [["Sr", "4e", 0.2587, 0.0488, 0.7467], ["La", "2a", 0, 0, 0], ["Np", "2d", 0.5, 0, 0.5], ["O", "4e", 0.1504, 0.0545, 0.2654], ["O", "4e", 0.2634, 0.6811, 0.0518], ["O", "4e", 0.3846, 0.2153, 0.0682]], "relaxed_in": "r²SCAN", "starting_structure": "a calculated one from the Alexandria database"}, "ground_state": {"method": "r²SCAN", "program": "dft", "energy_above_hull_meV_per_atom": 20, "band_gap_eV": 1.17, "band_gap_with_spin_orbit_eV": 0.97, "magnetic_order": "antiferromagnetic", "kind_of_order_is_decided_in_this_method": false}, "notes_on_the_results": {"notes": ["HSE06 with spin–orbit coupling isn't set up here for magnets. The change that the coupling makes in r²SCAN would leave a gap of 3.02 eV, but what it does to this partly filled shell there needn't hold in HSE06.", "The remaining notes are on the crystal's structure and ground state.", "The magnetic order is undecided, since the lowest states are too close to rank with confidence.", "The gap depends on the order: in r²SCAN and on the same k-points, another state, with a net moment of 2.0 μB per formula unit, has a gap that is 0.10 eV narrower.", "The ground state's band edges weren't searched for again with spin–orbit coupling, so its gap with that may be too wide."]}, "run_times": {"this_property": ["HSE06 single point with band energies, 2 runs (40 atoms, 12 k-points, bands at 7 k-points, spin-polarised): 35 to 37 min each on 32 vCPUs (Intel Xeon).", "PBEsol+U single point, 2 runs (40 atoms, 9 k-points, spin-polarised): 36 to 40 s each on 4 vCPUs (Intel Xeon).", "PBEsol+U search for the lowest filling of the orbitals (40 atoms, 9 k-points, spin-polarised, light settings): 3.6 min on 4 vCPUs (Intel Xeon).", "Together these used 39 vCPU-hours."]}}